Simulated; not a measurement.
{"formula": "FeIr5", "space_group": "Amm2", "property": "orbital make-up of the electronic states", "method": {"name": "r²SCAN, with Löwdin's projections of the states", "program": "our DFT code", "known_error": "In our tests on 61 crystals, our DFT code and VASP agreed within 0.05 eV on a centre and 1 point on a share nine times in ten, but another choice of orbitals often changes a share by 10 to 60% of itself, and typically moves a centre by 0.1 eV, or by 0.3 for an early metal's d and 0.7 for a metal's p."}, "notes": ["Our DFT code projects the states on free atoms' orbitals, made orthogonal by Löwdin's method, and our own script averages over energy, so counts and shares are approximate.", "A shell's centre is the mean energy of the middle 80% of its filled states, over all its element's atoms, and its marks are the means around their 10% and 90% points. Its count includes its share of the bonds, so a formally empty shell has one too.", "Energies are from the Fermi level, and states are counted down to −12 eV. A shell may have gaps between its marks, so its centre is a mean and needn't be a level. Weight in a distant band can pull a mark far out, and the centre too.", "Densities of states are of both spins, and are converged to about 5%, except beside narrow peaks and in dips. Those at the Fermi level are averaged over about 0.1 eV, so beside a steep edge they take in its tail.", "The rest of the states lies in shells that aren't named, such as most elements' outer s, or in no orbital, as between the atoms. Most metals' empty p shells aren't projected on, so their neighbours' counts and shares take in part of that weight.", "These states are calculated without spin–orbit coupling, which would split Ir 5d.", "The remaining notes are on the crystal's structure and ground state.", "r²SCAN puts the magnetic metals Cr, Fe and Co too low in energy beside many of their compounds, so one that has been made can seem unstable, most of all where that element is among its competing phases.", "r²SCAN can give a metal moments that are too large, or that the real one lacks, and can choose the wrong order."], "caution": "The crystal's structure or ground state is in some doubt; see the notes after the results.", "structure": {"cell": {"a": 4.361, "b": 2.725, "c": 14.083}, "sites": [["Fe", "2a", 0, 0, 0], ["Ir", "2a", 0, 0, 0.3339], ["Ir", "2a", 0, 0, 0.6623], ["Ir", "2b", 0.5, 0, 0.1079], ["Ir", "2b", 0.5, 0, 0.4448], ["Ir", "2b", 0.5, 0, 0.7782]], "relaxed_in": "r²SCAN", "starting_structure": "a calculated one from the Alexandria database"}, "values": {"filled_shells": {"Fe 3d": {"electrons_per_atom": 6.5, "centre_eV": -3.45, "lower_mark_eV": -5.7, "upper_mark_eV": -1.0}, "Ir 5d": {"electrons_per_atom": 7.9, "centre_eV": -3.97, "lower_mark_eV": -6.9, "upper_mark_eV": -0.9}}, "states_at_the_fermi_level_per_eV_per_atom": 0.92, "mean_states_per_eV_per_atom_in_ranges_from_the_fermi_level": {"−1.5 to 0 eV": 0.88, "−0.3 to 0 eV": 0.83, "0 to 0.3 eV": 1.01, "0 to 1.5 eV": 1.08}, "shares_at_the_fermi_level_percent": {"Ir 5d": 82, "Fe 3d": 12, "the rest": 6}, "states_at_the_fermi_level_per_eV_per_atom_of_its_element": {"Fe 3d": 0.64, "Ir 5d": 0.91}}, "ground_state": {"method": "r²SCAN", "program": "our DFT code", "energy_above_hull_meV_per_atom": 71, "magnetic_order": "ferromagnetic"}, "notes_on_the_results": {"notes": ["Within 1.5 eV of the Fermi level the density of states, per eV and atom and averaged over about 0.1 eV, is highest (1.23) at +0.95 eV. Within 1.5 eV of the Fermi level it is lowest (0.79) at −1.10 eV.", "The remaining notes are on the crystal's structure and ground state.", "Another structure of this formula, one from Alexandria in space group Cmmm, lies 49 meV per atom below the crystal."]}, "run_times": {"this_property": ["Our DFT code, r²SCAN single point with density of states (6 atoms, 1,352 k-points, 8,640-point k-mesh for the density of states, spin-polarised): 2.1 min on 16 vCPUs (AMD EPYC)."]}}